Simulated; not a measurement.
{"step": "CO* → C* + O*", "covered_by": "CO*, 6 in the cell, or 5.7 a nm²", "face": "δ-Ni₂Si(100)", "about": "Part of a network of reactions for the thermal atomic layer deposition of Ni2Si on itself. The slab was cut from the crystal at rev-vdW-DF2's lattice (a = 5.016, b = 3.715, c = 7.040 Å), and is 6.9 Å thick, with its lowest 44% of atoms held and Ni outermost. In rev-vdW-DF2 it had the lowest surface energy, by only 1 to 3%, of 57 endings of 9 low-index faces that aren't polar, each in its smallest cell, at chemical potentials midway between those of the film's equilibria with its two neighbouring solids. In rev-vdW-DF2's tests of this slab with Cl, CO and an adatom, a finer k-mesh than the energies' moved an energy of adsorption by up to 0.007 eV (0.5%), a wider cell (where the site was the same) by 0.009 eV (0.7%), and more held layers by 0.07 eV (5.0%), where the percentages are of those energies' mean size. The film is taken to be this form of the crystal, though it may grow in another, or be amorphous.", "method": "Plane-wave PAW DFT in our DFT code. rev-vdW-DF2 made the structures and vibrations, from starts that learned potentials proposed, and r²SCAN+rVV10, optB88-vdW and RPBE are single points on those structures. optB88-vdW is close kin to rev-vdW-DF2, so their agreement shows little. RPBE has no dispersion, so it binds large fragments too weakly, to the slab and to each other. A star marks what is adsorbed. Energies are electronic, with no zero-point energy unless they say so. PET-MAD ran with D3 dispersion. The slab is Ni48Si24, with its lowest 32 atoms held, in a cell of 1.05 nm² by 22.5 Å, with a dipole correction. Its k-mesh is 2×2 shifted for structures and 3×3 for energies, which are extrapolated from a Gaussian smearing of 0.2 eV. Each energy had a search for lower electronic states. rev-vdW-DF2's also tested for a magnet, and the other methods have spin only where it found one. In a bond or a structure the slab's atoms are marked (s) and the layer's (l), and z is from the slab's highest atom under the layer alone. Atoms count as bonded within 1.22 times the sum of their covalent radii plus 0.1 Å, and hollows of different stacking aren't told apart. Wavenumbers are with the slab held still, so by the reduced mass the stretch of a bond to one of its atoms is too low, by up to about half where that atom is much the lighter. The layer is held still too, so the stretch of a heavy atom's bond to one of its light atoms can be several times too low. The layer's copies are spectators, and whatever the equation names is added to them. Every structure has that same count, which stay whole on the slab but are arranged anew, and its energy is taken against the layer alone, as its own search arranged it, which needn't be the lowest way. What is added can squeeze the spectators into the rest of a small cell, which can cost more than on a wide face at this coverage. Only a metal atom that is added, bare or in a complex, may bond to spectators, and not if one of its ligands is their like. Any other bond to one counts as another species, and so as another step. Whether such a layer would form, or last at a process's temperature, isn't tested here. Each reactant and product is at its lowest found, in a cell of its own with the whole layer.", "the_layer_alone_in_rev-vdW-DF2": {"copies_by_their_bonds": {"C to 1 Ni": 6}}, "search": "The learned potential PET-MAD began 18 scans and 40 guesses with the bonds half made, tried tops in 64 further arrangements of the spectators, and refined the lowest. DFT tried 2 of its lowest paths, and a lower one may exist. Moves between sites, of the spectators too, are taken to be faster than the step.", "known_errors": ["Against 15 barriers of small molecules on Ru, Rh, Ir and NiAl, derived from measurements (three are those of functionals that match molecular beams, one of them RPBE), the mean absolute error was 0.41 eV (46% of the mean size) in rev-vdW-DF2, 0.50 (55%) in r²SCAN+rVV10, 0.35 (39%) in optB88-vdW and 0.16 (18%) in RPBE. On average rev-vdW-DF2 put the 7 from the gas 0.56 eV (77%) too low, the 5 splittings on the surface 0.29 eV (31%) too low and the 3 recombinations 0.28 eV (22%) too high. In rev-vdW-DF2, 29 differences between them of over 0.2 eV (0.87 on average) were 58% off, and 86% had the right sign. So rev-vdW-DF2 missed our pass mark (0.2 eV and 25%, with differences under 50% off and 85% right in sign). RPBE met it. Trends between faces are barely tested. No measured case had a halogen, a precursor or a large ligand, or was on Mo or a silicide.", "That check is of clean faces. Among spectators only two values were checked, water's binding among O on Ru and CO's barrier to burning among O on Rh (with 0.44 of a layer, against the measured 0.5), and the mean absolute error was 0.18 eV (20% of the mean size) in rev-vdW-DF2, 0.33 (37%) in r²SCAN+rVV10, 0.18 (21%) in optB88-vdW and 0.27 (30%) in RPBE. These are too few for a pass.", "A lower arrangement may exist. A fragment that is no step's reactant has seldom had such a start.", "Of 161 random states and tops on covered faces, a search twice as long from another seed found one lower by over 0.1 eV for 29 (18%), by 1.12 eV at most, and only a higher one for 25. It found one for 1 of the 2 that had none.", "In 14 random cases with no spin in the narrower cells, VASP's r²SCAN+rVV10 gave the saddles' heights over their two ends within 0.008 eV of this program's on average (1.0% of their mean size), and 0.04 eV at worst."], "outcome": "The top is a saddle that was converged on DFT's forces, with a negative curvature along its mode. DFT relaxations from its two sides gave the structures before and after it. Those could stop at 0.05 eV/Å, so either may be a shelf and no true minimum.", "top_above_the_reactants_eV": {"covered": {"rev-vdW-DF2": 2.1, "r²SCAN+rVV10": 2.02, "optB88-vdW": 2.15, "RPBE": 2.54, "range": "0.52 eV, 24% of their mean size (0.13 eV without RPBE)"}, "clean": {"rev-vdW-DF2": 2.29, "r²SCAN+rVV10": 2.31, "optB88-vdW": 2.23, "RPBE": 2.73}}, "top_above_the_free_molecule_eV": {"covered": {"rev-vdW-DF2": 0.61, "r²SCAN+rVV10": 0.4, "optB88-vdW": 0.66, "RPBE": 1.48, "range": "1.08 eV, 137% of their mean size (0.26 eV without RPBE)", "signs": "agree"}, "clean": {"rev-vdW-DF2": 0.45, "r²SCAN+rVV10": 0.3, "optB88-vdW": 0.45, "RPBE": 1.23}}, "top_above_the_products_eV": {"covered": {"rev-vdW-DF2": 0.63, "r²SCAN+rVV10": 0.72, "optB88-vdW": 0.65, "RPBE": 0.65, "range": "0.09 eV, 14% of their mean size (0.09 eV without RPBE)"}, "clean": {"rev-vdW-DF2": 0.99, "r²SCAN+rVV10": 1.18, "optB88-vdW": 0.85, "RPBE": 1.08}}, "reaction_energy_eV": {"covered": {"rev-vdW-DF2": 1.47, "r²SCAN+rVV10": 1.29, "optB88-vdW": 1.5, "RPBE": 1.89, "range": "0.60 eV, 39% of their mean size (0.21 eV without RPBE)", "signs": "agree"}, "clean": {"rev-vdW-DF2": 1.3, "r²SCAN+rVV10": 1.13, "optB88-vdW": 1.38, "RPBE": 1.65}}, "rise_of_the_top_from_the_clean_face_eV": {"rev-vdW-DF2": 0.16, "r²SCAN+rVV10": 0.09, "optB88-vdW": 0.22, "RPBE": 0.25, "range": "0.16 eV, 89% of their mean size (0.13 eV without RPBE)", "signs": "agree"}, "rates": {"about": "By transition-state theory, at kT/h over the highest in free energy of the top and the two sides, with no tunnelling, diffusion or count of equivalent paths. Where two fragments meet, a constant is per site, and is to be multiplied by both coverages. The adsorbate's atoms vibrate harmonically on a rigid slab, with imaginary modes and those under 50 cm⁻¹ raised to that, which understates the entropy of what is loosely bound. They leave out the layer's own vibrations and the entropy of its arrangements.", "°C": [200, 300, 400], "forward": {"rev-vdW-DF2_zero_point_change_to_the_top_eV": -0.05, "rev-vdW-DF2_prefactor_over_the_top_at_300_°C_per_s": "3.3e+11", "log10_rate_constant_per_s": {"rev-vdW-DF2": [-10.3, -6.5, -3.8], "r²SCAN+rVV10": [-9.4, -5.8, -3.2], "optB88-vdW": [-10.9, -7.0, -4.2], "RPBE": [-15.0, -10.4, -7.1], "range": [5.6, 4.6, 3.9], "range_without_RPBE": [1.5, 1.2, 1.0]}}, "backward": {"rev-vdW-DF2_zero_point_change_to_the_top_eV": -0.02, "rev-vdW-DF2_prefactor_over_the_top_at_300_°C_per_s": "4.9e+12", "log10_rate_constant_per_s": {"rev-vdW-DF2": [6.3, 7.4, 8.2], "r²SCAN+rVV10": [5.2, 6.5, 7.5], "optB88-vdW": [6.0, 7.2, 8.0], "RPBE": [6.0, 7.2, 8.1], "range": [1.1, 0.9, 0.7], "range_without_RPBE": [1.1, 0.9, 0.7]}}, "from_the_gas": {"about": "Of an ideal gas that is trapped at every collision, and then either leaves or takes this step, on 15 sites a nm². It assumes a free way to where the path begins, which may be a ready hole in the layer, so the real chance may be orders of magnitude lower.", "collisions_per_site_and_s_at_10_Pa": [15000.0, 14000.0, 13000.0], "log10_chance_per_collision_if_the_way_in_is_free": {"rev-vdW-DF2": [-10.9, -9.7, -8.8], "r²SCAN+rVV10": [-8.6, -7.8, -7.2], "optB88-vdW": [-11.4, -10.1, -9.2], "RPBE": [-20.1, -17.3, -15.3], "range": [11.5, 9.5, 8.1], "range_without_RPBE": [2.8, 2.3, 2.0]}}}, "in_rev-vdW-DF2": {"apart": {"CO*": "C to 1 Ni", "C*": "C to 3 Ni and 1 Si", "O*": "O to 1 Ni and 1 Si"}, "along_the_path": {"before": {"eV_against_the_top_on_the_structures_mesh": -1.26, "parting_C1–O2_Å": 1.19, "bonded": "C to 2 Ni and 1 Si"}, "top": {"eV_against_the_top_on_the_structures_mesh": 0.0, "parting_C1–O2_Å": 1.98, "bonded": "C to 3 Ni and 1 Si; O to 1 Ni and 1 Si"}, "after": {"eV_against_the_top_on_the_structures_mesh": -0.31, "parting_C1–O2_Å": 2.72, "bonded": "C to 3 Ni and 1 Si; O to 1 Ni and 1 Si"}}, "at_the_top": {"bonds_to_the_slab_Å": {"C1–Ni(s)": [1.82, 1.85, 1.87], "C1–Si(s)": [1.92], "O2–Si(s)": [1.66], "O2–Ni(s)": [2.03]}, "bader_charge_e": -2.11, "bader_charges_e": {"C1": -0.91, "O2": -1.2}, "work_function_eV": {"the_layer_alone": 5.7, "with_it": 5.71}, "wavenumbers_cm-1": "246i 329 365 535 623 681", "to_the_nearest_spectators_Å": ["O2–C(l) 3.22", "C1–C(l) 4.21", "O2–C(l) 4.27"], "structure_Å": "C1 0.00 0.00 -0.40; O2 1.73 -0.20 0.54; Ni(s) 0.57 0.69 -2.04; Si(s) -1.35 -1.37 -0.41; Ni(s) 1.00 -1.49 -0.84; Ni(s) -1.45 1.07 -0.65; Si(s) 2.76 0.41 -0.61; C(l) 3.99 1.72 1.79; C(l) -0.62 -3.55 1.78; C(l) 4.02 -3.71 1.38"}}, "notes_on_the_results": {"doubts": ["The clean face's top moves an atom of the slab by 0.9 Å, so it doesn't simply lie on the face as that was cut."]}, "run_times": ["a search for a fragment's layers with the learned potential PET-MAD (112 atoms): 4,357 s on 16 vCPUs (AMD EPYC).", "anneals by molecular dynamics, and relaxations with a learned potential, and not DFT (84 atoms): 110 s on one shared H100.", "relaxations with a learned potential, and not DFT (84 atoms): 2 s on one shared H100.", "rev-vdW-DF2 relaxation of a slab in our DFT code, 5 runs (84 atoms): 111 to 260 s each on 16 vCPUs (AMD EPYC, Intel Xeon).", "rev-vdW-DF2 single point on a slab in our DFT code, with a search for lower electronic states, 3 runs (84 to 86 atoms): 34 to 335 s each on 16 vCPUs (AMD EPYC).", "a search for a fragment's poses with the learned potential PET-MAD (74 atoms): 213 s on 16 vCPUs (AMD EPYC).", "a search for a step's saddles with the learned potential PET-MAD, 2 runs (74 to 86 atoms): 425 to 525 s each on 16 vCPUs (AMD EPYC, Intel Xeon).", "a search for a fragment's poses among spectators with the learned potential PET-MAD (86 atoms): 433 s on 16 vCPUs (Intel Xeon).", "rev-vdW-DF2 search for a saddle and its ends in our DFT code, with the learned potential PET-MAD choosing the steps (86 atoms): 530 s on 16 vCPUs (AMD EPYC).", "r²SCAN+rVV10 single point on a slab in our DFT code, with a search for lower electronic states, 2 runs (84 to 86 atoms): 208 to 349 s each on 16 vCPUs (AMD EPYC, Intel Xeon).", "optB88-vdW single point on a slab in our DFT code, with a search for lower electronic states, 2 runs (84 to 86 atoms): 42 to 62 s each on 16 vCPUs (AMD EPYC).", "RPBE single point on a slab in our DFT code, with a search for lower electronic states, 2 runs (84 to 86 atoms): 40 to 42 s each on 16 vCPUs (AMD EPYC).", "rev-vdW-DF2 force constants of an adsorbate by finite differences in our DFT code (86 atoms): 279 s on 16 vCPUs (Intel Xeon)."]}